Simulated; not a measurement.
{"formula": "Co2(TeO3)Cl2", "space_group": "P2_1/m", "property": "magnetic ground state among collinear orders", "method": {"name": "r²SCAN+U+rVV10 (U = 2.3 eV on Co)", "program": "dft", "known_error": "On oxides and halides with a U in our tests, it told rightly whether a magnet has a net moment or is an antiferromagnet in 158 of 184, missed measured ordered moments by 0.3 μB on average, and gave an order to 10 of 11 that really have none. Its competing phases and elements may have used one too. Put on one zero, their energies agreed within 0.13 meV per atom in nine of ten, but about one magnetic run in fifty ended in another state."}, "notes": ["The moments are spins alone, and a site's is that within a sphere whose radius is about 0.4 of its atom's shortest bond.", "A label such as Co1 counts that element's sites, in the structure's order.", "The values with spin–orbit coupling rest on a further run, with no atom moved and the spins started along c. All the others leave it out.", "In our tests on oxides, the gap in r²SCAN with a U missed measured ones by 0.5 eV on average, and was about as often too wide as too narrow."], "caution": "Some of these results are doubtful; see the notes after them.", "structure": {"cell": {"a": 5.077, "b": 6.697, "c": 8.075, "beta": 106.44}, "sites": [["Co", "2a", 0, 0, 0], ["Co", "2e", 0.2557, 0.25, 0.7932], ["Te", "2e", 0.6023, 0.25, 0.2555], ["Cl", "2e", 0.1594, 0.25, 0.4924], ["Cl", "2e", 0.7441, 0.25, 0.7868], ["O", "2e", 0.2575, 0.25, 0.0705], ["O", "4f", 0.2442, 0.5408, 0.8409]], "relaxed_in": "r²SCAN+U+rVV10 (U = 2.3 eV on Co)", "starting_structure": "a calculated one from the Materials Project"}, "values": {"magnetic_order": "antiferromagnetic", "kind_of_order_is_decided_in_this_method": true, "net_moment_μB_per_formula_unit": 0.0, "site_moments_μB": {"Co1": [2.58, -2.58], "Co2": [2.53, -2.53], "Cl1": [0.04, -0.04], "O2": [0.07, -0.07, 0.0]}, "with_spin_orbit": {"sizes_of_spin_moments_μB": {"Co": 2.55}}, "without_it_on_the_same_k_points": {"sizes_of_spin_moments_μB": {"Co": 2.55}}, "list_of_orders": [{"order": "the ground state's order (spins opposed in half of the Co1–Co2 pairs at 2.92 Å, all of the Co1–Co1 pairs at 3.35 Å, all of the Co2–Co2 pairs at 4.86 Å, all at 5.10 Å, all at 5.79 Å and none at 5.84 Å)", "energy_meV_per_magnetic_atom": -14.2}, {"order": "spins opposed in half of the Co1–Co2 pairs at 2.92 Å, all of the Co1–Co1 pairs at 3.35 Å, none of the Co2–Co2 pairs at 4.86 Å, all at 5.10 Å, all at 5.79 Å and all at 5.84 Å", "energy_meV_per_magnetic_atom": -13.9}, {"order": "spins opposed in half of the Co1–Co2 pairs at 2.92 Å, all of the Co1–Co1 pairs at 3.35 Å, none of the Co2–Co2 pairs at 4.86 Å, all at 5.10 Å, none at 5.79 Å and all at 5.84 Å", "energy_meV_per_magnetic_atom": -13.7}, {"order": "parallel spins", "energy_meV_per_magnetic_atom": 0}]}, "ground_state": {"method": "r²SCAN+U+rVV10", "program": "dft", "energy_above_hull_meV_per_atom": 0}, "notes_on_the_results": {"notes": ["By their coarse meshes of k-points, the list's energies can be several meV off.", "Spins are opposed in half of the Co1–Co2 pairs at 2.92 Å and in all of the Co1–Co1 pairs at 3.35 Å. The pairs that Cl bridges at over 140° are Co–Cl–Co at 5.08 Å (178°), all opposed.", "This is the lowest state found from 17 collinear starts. The list's distances and energies, per Co, are from rougher runs with fewer k-points, on the structure relaxed from parallel spins. With the two compared states relaxed and with the full k-points, this state lies 14.5 meV per Co below parallel spins. The list leaves out further states, from −13.1 up.", "The electrons with a U may settle in several states, and this is the lowest that a search found in this cell."]}}